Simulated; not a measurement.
{"property": "adsorption energy", "adsorbate": "CH4", "adsorbate_name": "methane", "adsorbate_formula": "CH4", "surface": "bare ZrN(100)", "series": ["Adsorption of the hydrides of C, N, O and F on bare ZrN(100), changing the element", "Adsorption of CH4 on the bare (100) faces of cubic nitrides and carbides, changing the compound"], "definition": "The energy of the slab with one adsorbate, less those of the relaxed clean slab and the free adsorbate, so that a negative one means binding. It has no zero-point, thermal or spin–orbit term.", "method": "Plane-wave PAW DFT, with a dipole correction and Gaussian smearing of 0.2 eV, extrapolated to none. r²SCAN+rVV10 relaxed the slabs at a cutoff of 570 eV with a shifted 2×2 mesh, and their energies are single points with a Γ-centred 3×3 mesh. rev-vdW-DF2 and vdW-DF2 each relaxed the lowest structure and its references again, with no search of its own (so a looser form may be lower in it) and with the slab scaled to its own lattice, at 510 eV (570 for vdW-DF2). The free adsorbate is in a box, at Γ with 0.01 eV of smearing. The DFT code's cutoffs are the middle of a smooth edge, and its single points have its search for lower electronic states. The slab's runs have no spin.", "slab": "The slab was cut from the bulk crystal, with 4 atomic layers. The lowest 2 are held at the bulk's places. Its cell has 52 Zr and 52 N, and one adsorbate on one side, which is 0.73 per nm².", "search": "The learned potential PET-MAD with D3 and another learned potential proposed poses from 208 starts and 48 further moves. DFT took a few steps in 10 trials, and went on to relax 2. The search was for the whole molecule, and didn't look for its reactions, whose products may lie much lower. Starts were put in contact, so a barrier may lie between the gas and a structure here.", "known_errors": "Against 5 measured energies of small molecules on RuO₂, IrO₂ and TiN, r²SCAN+rVV10 failed our check. It missed them by 0.47 eV on average (41% of their mean), mostly binding too strongly. The other methods' errors in the energies were 31% in rev-vdW-DF2, 17% in vdW-DF2 and 36% in RPBE. Against the RPA on its own structures, on Cu, Ru, Mo and TiN, r²SCAN+rVV10 bound molecules more strongly by 0.42 eV on average (44%, in 38 cases), and atoms and radicals by 0.45 eV (12%, in 17). rev-vdW-DF2 did so by 21% and 13%. In 70 random cases, two searches that were at least as thorough as this one differed by over 0.05 eV in five (by up to 1.2 eV, or about 50%), and in a sixth only one of them found a minimum with the molecule whole. So a lower structure is missed in a few per cent or more. In 25 cases, 1.3 to 2 times the area moved the energy by 0.02 eV on average (1%), and 0.19 at most. On ten metallic faces two more held layers moved CO's and O's energies by 0.06 eV on average (2%), and by 0.13 at most.", "doubts": ["Some of these results are doubtful; see the notes after them."], "adsorption_energy_eV": {"r²SCAN+rVV10": -0.29, "rev-vdW-DF2": -0.22, "vdW-DF2": -0.18}, "agreement": "The 3 functionals agree on the sign. They span 0.11 eV, or 38% of r²SCAN+rVV10's value.", "in_r²SCAN+rVV10": {"geometry": {"about": "A bond here is a distance within 0.4 Å of the sum of two covalent radii, or 0.3 Å with H, and a partial one within about 0.7 Å.", "binding": "Its C is near enough to the surface's Zr for a long or partial bond.", "bonds_to_the_surface": {"adsorbate C (which had bonds to 4 H) to surface Zr (which had 5 N among its neighbours)": {"ang": [3.03], "bond_index_ICOBI": [0.06]}}, "height_of_its_lowest_C_over_the_outermost_N_and_Zr_ang": 2.97, "its_most_changed_bonds_free_and_adsorbed_ang": {"C–H": [[1.087, 1.096], [1.087, 1.096], [1.088, 1.088], [1.088, 1.088]]}, "largest_move_in_the_slab_but_for_H_ang": {"Zr": 0.02}, "shortest_distance_to_its_periodic_images_ang": 9.89}, "parts_of_the_energy_eV": {"straining_the_slab": 0.0, "straining_the_adsorbate": 0.01, "joining_the_two_in_those_shapes": -0.3}, "rVV10's_term_within_the_whole_eV": -0.14, "bader_charges_e": {"net_on_the_adsorbate's_atoms": -0.04, "at_its_closest_bonds_before_and_after": {"adsorbate C (which had bonds to 4 H)": [0.02, -0.04], "surface Zr (which had 5 N among its neighbours)": [1.99, 2.0]}}, "dipole_of_the_free_adsorbate_debye": 0.0, "work_function_clean_and_covered_eV": [2.3, 2.19], "d_band_centre_of_the_clean_site_from_the_fermi_level_eV": {"Zr": 1.4}, "vibrations": {"about": "Harmonic and unscaled. The slab is fixed. Modes against the surface are rough, and those under 100 cm⁻¹ aren't listed.", "free_per_cm": [3151, 3149, 3149, 3031, 1561, 1561, 1326, 1325, 1325], "adsorbed_per_cm": [3149, 3106, 3057, 2957, 1580, 1538, 1348, 1340, 1273, 318, 135, 134, 127], "change_of_zero_point_energy_on_adsorption_eV": 0.04}, "structure": {"about": "In Å, from the slab's nearest atom, with z along the outward normal.", "cell_ang": [[11.67, 0.0, 0.0], [0.0, 11.67, 0.0], [0.0, 0.0, 24.0]], "adsorbate": ["C 0.00 0.00 3.03", "H -0.89 -0.19 2.42", "H 0.17 -0.87 3.66", "H -0.18 0.88 3.63", "H 0.89 0.17 2.42"], "nearest_atoms_of_the_slab": ["Zr 0.00 0.00 0.00", "N -2.25 -0.45 0.12", "N 2.25 0.45 0.12", "N 0.45 -2.25 0.12", "N -0.45 2.25 0.12", "Zr -1.79 -2.70 -0.02", "Zr 2.70 -1.80 -0.02", "Zr 1.79 2.70 -0.02", "Zr -2.69 1.80 -0.02", "Zr -4.49 -0.90 -0.01"]}}, "as_the_other_functionals_relaxed_it": {"rev-vdW-DF2": {"lattice_longer_by_percent": 0.0, "distance_from_its_C_to_Zr_ang": 3.09}, "vdW-DF2": {"lattice_longer_by_percent": 2.4, "binding": "No atom of it is within bonding distance of the surface, and it has no ordinary hydrogen bond.", "distance_from_its_H_to_Zr_ang": 2.86}}, "orbital_levels_from_the_vacuum_eV": {"about": "An empty level within 1.2 eV of the vacuum is left out.", "r²SCAN+rVV10": {"free_adsorbate": {"highest_filled": -9.78}}}, "notes_on_the_results": {"doubts": ["In r²SCAN+rVV10, the DFT code gave the warning density_in_vacuum for the slab with the adsorbate.", "In rev-vdW-DF2, the DFT code gave the warning density_in_vacuum for the slab with the adsorbate.", "In vdW-DF2, the DFT code gave the warning density_in_vacuum for the slab with the adsorbate."]}, "runs_below": "They are those on the slab with its adsorbate, and any that ran out of memory. The references' had like inputs, and are left out with their warnings. The first steps were stopped after six on purpose, which the DFT code can call a failure.", "run_times": ["relaxations with a learned potential, and not DFT (109 atoms): 17 s on one shared H100.", "search for poses with the learned potential PET-MAD-S 1.6.0 and D3 (109 atoms): 472 s on 16 vCPUs (Intel Xeon).", "r²SCAN+rVV10 first steps from several poses in the DFT code, 3 runs (109 atoms): 873 to 1,637 s each on 8 vCPUs (AMD EPYC, Intel Xeon).", "r²SCAN+rVV10 relaxation (109 atoms): 198 s on 8 vCPUs (Intel Xeon).", "r²SCAN+rVV10 forces at displaced structures, for vibrations, in the DFT code (109 atoms): 6,564 s on 8 vCPUs (Intel Xeon).", "r²SCAN+rVV10 single point, 2 runs (109 atoms): 445 to 990 s each on 16 vCPUs (Intel Xeon).", "rev-vdW-DF2 relaxation (109 atoms): 965 s on 8 vCPUs (Intel Xeon).", "rev-vdW-DF2 single point (109 atoms): 100 s on 16 vCPUs (Intel Xeon).", "vdW-DF2 relaxation (109 atoms): 743 s on 8 vCPUs (AMD EPYC).", "vdW-DF2 single point (109 atoms): 134 s on 16 vCPUs (Intel Xeon)."]}